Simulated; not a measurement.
{"formula": "CaMg2FeH8", "space_group": "P-3m1", "property": "Mössbauer parameters", "of": {"nucleus": "57Fe"}, "method": {"name": "r²SCAN", "program": "dft", "known_error": "In our tests its isomer shifts missed 37 measured ones by 0.07 mm/s on average, and its splittings were typically a quarter off, but far more in FeSi, FeP and FeSe and where d orbitals are nearly degenerate."}, "notes": ["The parameters are for atoms at rest. Velocities are for the γ ray of 14.41 keV. The splitting has the sign of eQVzz, for the excited level's tabulated quadrupole moment Q of +160 mb (Stone, IAEA, INDC(NDS)-0833, 2021).", "The isomer shift is against α-iron, at room temperature, from the density at the nucleus by a straight line that is fitted to the measured shifts of 37 sites.", "The remaining notes are on the crystal's structure and ground state.", "The gap in r²SCAN is typically 20 to 30% too narrow, by our tests."], "structure": {"cell": {"a": 4.429, "c": 6.167}, "sites": [["Ca", "1a", 0, 0, 0], ["Mg", "2d", "1/3", "2/3", 0.3695], ["Fe", "1b", 0, 0, 0.5], ["H", "2d", "1/3", "2/3", 0.0646], ["H", "6i", 0.1618, 0.8382, 0.6517]], "relaxed_in": "r²SCAN", "starting_structure": "a calculated one, made by putting other elements into a structure from the Materials Project or the Crystallography Open Database and relaxing it with the learned potential PET-OMat"}, "values": {"sites": {"Fe": {"isomer_shift_mm_per_s": -0.08, "quadrupole_splitting_mm_per_s": 0.16, "Vzz_1e21_V_per_m2": 0.96, "asymmetry": 0, "Vzz_axis": "along c"}}}, "ground_state": {"method": "r²SCAN", "program": "dft", "energy_above_hull_meV_per_atom": 6, "magnetic_order": "none"}, "notes_on_the_results": {"notes": ["By Löwdin's projections, Fe's d orbitals hold 7.31 electrons, and dxy + dx²−y² − (dxz + dyz)/2 − dz² is +0.09, with z along the axis of Vzz. These counts move charge from anions to cations, so they compare only between sites with like neighbours, and to about 0.03 electron. A positive imbalance makes Vzz more positive, but uneven p orbitals, which aren't counted, often outweigh it."]}, "run_times": {"this_property": ["r²SCAN single point with electric field gradients (12 atoms, 450 k-points): 16 s on 4 vCPUs (Intel Xeon).", "r²SCAN single point (12 atoms, 450 k-points): 11 s on 4 vCPUs (Intel Xeon).", "Together these used 1.8 vCPU-minutes."]}}